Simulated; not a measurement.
{"material": "amorphous SiO₂/largely crystalline HfO₂ with an oxide layer of 75% Tm and 25% C", "family": "dipole layers between amorphous silica and largely crystalline hafnia", "design": {"dopant": "Tm", "codopant": "C", "share": 25}, "added_cations_1e14_per_cm2": {"C": 1.81, "Tm": 5.44}, "method": "Learned potentials made this structure. NEP89 quenched the two films, and PET-MAD relaxed them, and then, with every mass set to 25 u, melted the middle of the stack at 5000 K, held it at 3200 K for 4.5 ps, cooled it to 1400 K in 9 ps and then to 100 K, and relaxed it. r²SCAN in our DFT code at 500 eV (PAW, Γ point, dipole correction) then relaxed it for up to 12 steps, towards 0.12 eV/Å. Atoms tagged 0 stayed where the potentials put them, and those tagged 2 moved as one body. The undoped stacks' and crystalline oxides' values were calculated beforehand in our DFT code, with the same PAW files. A threshold shift is the vacuum step of a blank, which is the same stack with a layer of HfO₂, less this stack's. The learned potential is poor for open 4f shells, so it melted Lu in place of Tm, and only the DFT relaxation tells the two apart. There Tm is trivalent, with its 4f electrons held in the core, so their levels are left out of the gap. In trials with C alone, no chain of bonds joined the silica to the hafnia in 12 of 16 cells. The shift of such a cell is that of two separate faces with the oxide between them, and not of a bonded gate stack. About half of the carbon was free CO₂.", "check_against_measurements": "This method missed its check: for six elements, differences between mean shifts were 0.32 V off, where 0.25 was allowed and predicting no change gives 0.44. That supports a large change's direction, and not its size. The other quantities are unchecked. No measured shift was compared for C. No measured shift was compared for Tm.", "limits": "There is no silicon channel, gate metal or fixed charge, and the layer was put at the interface by hand. The potentials have no explicit long-range electrostatics. PET-MAD's energies favour large dipoles more than r²SCAN's do, so it probably exaggerates differences between layers. The slab's free faces can set its gap. The melt's height is fixed by an assumed volume for each oxide, which the added thickness mostly repeats.", "note": "This is one small glass. Its step scatters from glass to glass by 0.6 to 1.2 V, depending on the layer, so only the mean of many is a prediction. A state's shares are as our DFT code divides it among the atoms, and another division would give other shares.", "caution": "Some of these results are doubtful; see the notes after them.", "zero_of_the_shifts": "The blank only adds HfO₂ to HfO₂, which should shift nothing, yet its vacuum step lies 0.26 ± 0.05 V from that of the stack with no layer, for an unknown cause. So the zero of these shifts is unsure by about that much, and those from the blank were mostly more negative than the measured ones.", "threshold_shift_of_all_cells_V": {"mean": -0.318, "standard_error": 0.092, "cells": 124, "mean_from_the_stack_with_no_layer": -0.047}, "r2SCAN": {"vacuum_step_hafnia_less_silica_eV": -1.964, "slab_gap_eV": 3.844, "highest_filled_state_shares": {"O": 0.95, "Si": 0.04, "Hf": 0.0, "Tm": 0.01, "C": 0.0}, "lowest_empty_state_shares": {"O": 0.39, "Si": 0.0, "Hf": 0.61, "Tm": 0.0, "C": 0.0}, "threshold_shift_V": 0.103, "largest_force_left_eV_per_angstrom": 0.718, "dopants": {"C": {"effective_coordination_number": 2.96, "oxygen_bond_angstrom": 1.28, "share_of_its_oxygens_on_Si": 0.0, "share_of_its_oxygens_on_Hf": 0.17}, "Tm": {"effective_coordination_number": 4.84, "oxygen_bond_angstrom": 2.209, "share_of_its_oxygens_on_Si": 0.38, "share_of_its_oxygens_on_Hf": 0.38}}, "Si_O_Si_bridges": 43, "oxygens_on_one_Si": 10, "O_O_bonds": 0}, "structure_from_the_learned_potentials": {"cell_angstrom": [10.5, 10.5, 29.0], "elements": "O O O O Si O Si O O O O O Si O O Si Si Si O Si Si O O O Si O Si O O Si O O O Si O O O O O Si Si O O Si O O O O O Si Si O O O O O O Si Si O Si O O O Si Si O O Si O O Si O Hf Hf O O O O O O O O O O O O Hf O O Hf Hf O O O Hf Hf O O Hf O Hf Hf O Hf Hf Hf Hf O O Hf O Hf O O O O O O O O O O Hf O O O O Hf Hf Hf Hf O O O O Hf O Hf O O Hf O O O O O Tm C O O Tm O O Tm C O O O Tm O O Tm O Tm", "tags": "010011110010000101000110111100010010000011101100100010111111000110101101212112222211122112221222111211121121112222121111211121222112122222212111111111111111111111111", "positions_angstrom": [[7.958, 3.794, 7.403], [6.067, 8.576, 9.829], [5.118, 6.359, 5.103], [9.864, 5.05, 5.852], [2.843, 9.782, 9.319], [0.774, 2.895, 9.491], [3.57, 3.782, 10.767], [5.261, 10.143, 11.926], [9.252, 0.925, 7.555], [0.346, 1.408, 5.422], [5.132, 3.297, 11.401], [6.62, 9.999, 7.417], [1.799, 3.466, 8.366], [5.679, 4.941, 7.192], [5.818, 0.955, 5.244], [1.308, 8.17, 11.323], [1.825, 1.175, 6.099], [5.673, 8.689, 11.419], [1.164, 7.209, 6.31], [4.845, 2.131, 5.795], [5.746, 4.946, 5.559], [6.541, 3.785, 9.443], [7.761, 2.697, 11.571], [1.703, 10.051, 6.105], [0.861, 1.41, 10.172], [4.609, 7.579, 11.932], [7.902, 6.66, 11.633], [6.963, 5.258, 11.685], [5.318, 7.782, 7.433], [0.31, 5.913, 6.884], [3.46, 8.271, 5.758], [2.727, 2.738, 11.624], [8.858, 8.914, 8.584], [5.643, 9.071, 8.366], [2.627, 8.864, 10.626], [2.117, 8.838, 8.183], [7.311, 4.863, 5.094], [4.976, 3.59, 5.043], [1.847, 2.175, 7.387], [2.095, 8.552, 6.585], [9.49, 7.501, 9.198], [0.478, 9.164, 12.244], [8.236, 0.662, 9.991], [9.296, 1.217, 5.925], [9.056, 9.259, 15.408], [3.228, 3.701, 9.149], [4.357, 10.012, 8.684], [9.771, 6.56, 7.909], [8.33, 6.771, 10.068], [6.4, 3.652, 7.876], [5.002, 7.804, 5.833], [8.697, 2.614, 5.349], [0.326, 7.628, 10.108], [8.28, 0.032, 5.376], [0.199, 0.121, 9.391], [8.355, 0.286, 12.634], [3.565, 5.352, 11.066], [9.18, 10.489, 8.859], [8.672, 1.305, 11.459], [2.003, 7.018, 12.245], [6.719, 10.214, 5.78], [3.318, 1.574, 5.521], [5.481, 2.404, 7.305], [10.304, 1.604, 11.412], [0.292, 2.325, 16.949], [8.514, 4.124, 5.907], [2.413, 0.772, 9.943], [6.064, 8.851, 5.155], [6.688, 3.77, 11.029], [4.841, 7.516, 16.621], [1.253, 4.799, 7.616], [3.519, 6.425, 12.292], [6.285, 2.344, 22.133], [8.894, 9.107, 19.882], [7.749, 2.342, 23.526], [9.9, 9.4, 17.999], [7.694, 3.998, 19.717], [1.031, 5.845, 22.137], [1.032, 9.349, 22.133], [1.034, 2.348, 22.143], [9.007, 9.358, 21.936], [3.796, 7.598, 23.892], [9.632, 1.61, 16.085], [4.626, 2.284, 18.141], [7.45, 8.284, 17.141], [6.602, 4.09, 23.955], [3.759, 9.359, 21.937], [0.984, 0.193, 18.67], [2.578, 6.382, 18.505], [3.794, 4.096, 23.903], [5.172, 7.593, 22.427], [7.754, 5.842, 23.525], [10.365, 4.61, 20.031], [1.357, 7.597, 23.945], [9.01, 2.346, 21.944], [5.166, 0.595, 22.425], [6.109, 3.675, 18.227], [2.735, 0.287, 13.787], [7.523, 7.575, 19.787], [10.416, 0.598, 22.428], [4.923, 0.723, 20.391], [5.953, 7.697, 18.369], [3.843, 9.619, 19.824], [6.607, 7.593, 23.951], [3.869, 5.637, 19.805], [8.364, 0.265, 16.853], [7.754, 9.346, 23.522], [3.591, 2.385, 19.85], [10.14, 0.375, 20.313], [2.319, 9.198, 18.466], [2.504, 5.845, 23.522], [6.281, 9.344, 22.137], [2.502, 2.346, 23.531], [9.042, 4.097, 23.899], [4.884, 2.414, 14.11], [1.35, 0.595, 23.955], [10.245, 2.084, 18.524], [5.508, 5.673, 18.563], [9.364, 6.093, 18.081], [7.905, 0.218, 19.034], [9.041, 0.594, 23.901], [10.125, 7.568, 20.332], [4.982, 3.916, 20.288], [8.688, 5.771, 19.911], [6.599, 0.595, 23.951], [8.866, 6.31, 15.319], [3.792, 0.598, 23.899], [1.353, 4.099, 23.957], [10.419, 7.598, 22.424], [8.602, 2.07, 19.615], [9.504, 7.659, 16.639], [10.418, 4.094, 22.431], [2.399, 0.754, 19.948], [9.009, 5.848, 21.94], [9.046, 7.599, 23.893], [3.761, 5.842, 21.939], [2.503, 9.349, 23.521], [3.759, 2.35, 21.945], [5.166, 4.091, 22.431], [0.839, 6.911, 16.76], [6.283, 5.841, 22.14], [0.859, 5.265, 18.286], [4.634, 7.622, 20.203], [5.677, 3.79, 16.308], [5.124, 9.474, 18.378], [6.667, 0.259, 15.919], [0.694, 3.878, 16.877], [5.032, 1.601, 16.015], [7.786, 5.888, 14.76], [2.194, 9.106, 15.143], [1.569, 1.304, 17.085], [4.099, 1.341, 12.459], [7.074, 8.077, 12.076], [6.761, 6.694, 14.648], [6.074, 8.661, 15.404], [2.998, 9.978, 14.703], [7.566, 2.302, 17.859], [9.096, 6.852, 12.648], [7.67, 4.697, 14.395], [9.208, 8.973, 13.197], [2.492, 4.057, 19.439], [4.213, 10.054, 15.292], [2.734, 7.876, 16.843], [3.943, 5.732, 13.68], [5.479, 4.471, 14.299]]}, "structure_after_r2SCAN": {"cell_angstrom": [10.5, 10.5, 29.0], "elements": "O O O O Si O Si O O O O O Si O O Si Si Si O Si Si O O O Si O Si O O Si O O O Si O O O O O Si Si O O Si O O O O O Si Si O O O O O O Si Si O Si O O O Si Si O O Si O O Si O Hf Hf O O O O O O O O O O O O Hf O O Hf Hf O O O Hf Hf O O Hf O Hf Hf O Hf Hf Hf Hf O O Hf O Hf O O O O O O O O O O Hf O O O O Hf Hf Hf Hf O O O O Hf O Hf O O Hf O O O O O Tm C O O Tm O O Tm C O O O Tm O O Tm O Tm", "tags": "010011110010000101000110111100010010000011101100100010111111000110101101212112222211122112221222111211121121112222121111211121222112122222212111111111111111111111111", "positions_angstrom": [[7.958, 3.794, 7.403], [5.955, 8.462, 9.844], [5.118, 6.359, 5.103], [9.864, 5.05, 5.852], [2.851, 9.773, 9.294], [0.752, 2.897, 9.475], [3.596, 3.724, 10.811], [5.065, 9.992, 11.858], [9.252, 0.925, 7.555], [0.346, 1.408, 5.422], [5.155, 3.482, 11.532], [6.62, 9.999, 7.417], [1.799, 3.466, 8.366], [5.679, 4.941, 7.192], [5.818, 0.955, 5.244], [1.253, 8.179, 11.234], [1.825, 1.175, 6.099], [5.605, 8.564, 11.448], [1.164, 7.209, 6.31], [4.845, 2.131, 5.795], [5.746, 4.946, 5.559], [6.438, 3.744, 9.453], [7.819, 2.68, 11.43], [1.703, 10.051, 6.105], [0.8, 1.404, 10.109], [4.576, 7.455, 12.212], [7.971, 6.656, 11.635], [7.143, 5.24, 11.597], [5.318, 7.782, 7.433], [0.31, 5.913, 6.884], [3.46, 8.271, 5.758], [2.785, 2.698, 11.723], [8.858, 8.914, 8.584], [5.643, 9.071, 8.366], [2.659, 8.884, 10.645], [2.117, 8.838, 8.183], [7.311, 4.863, 5.094], [4.976, 3.59, 5.043], [1.847, 2.175, 7.387], [2.095, 8.552, 6.585], [9.499, 7.513, 9.17], [0.422, 9.265, 12.016], [8.236, 0.603, 9.972], [9.296, 1.217, 5.925], [8.623, 8.152, 15.163], [3.221, 3.628, 9.194], [4.357, 10.012, 8.684], [9.771, 6.56, 7.909], [8.353, 6.855, 10.075], [6.4, 3.652, 7.876], [5.002, 7.804, 5.833], [8.697, 2.614, 5.349], [0.392, 7.595, 9.99], [8.28, 0.032, 5.376], [0.22, 0.112, 9.308], [8.314, 0.266, 12.605], [3.434, 5.317, 11.055], [9.177, 10.476, 8.834], [8.649, 1.265, 11.434], [1.9, 7.044, 12.203], [6.719, 10.214, 5.78], [3.318, 1.574, 5.521], [5.481, 2.404, 7.305], [10.299, 1.556, 11.38], [-0.452, 1.058, 16.495], [8.514, 4.124, 5.907], [2.389, 0.754, 9.99], [6.064, 8.851, 5.155], [6.718, 3.776, 11.037], [4.256, 6.256, 16.22], [1.253, 4.799, 7.616], [3.345, 6.334, 12.298], [5.613, 1.091, 21.685], [8.296, 7.816, 19.434], [7.078, 1.088, 23.078], [9.315, 8.064, 17.645], [7.112, 2.733, 19.214], [0.36, 4.591, 21.688], [0.36, 8.096, 21.685], [0.363, 1.094, 21.695], [8.336, 8.104, 21.487], [3.124, 6.345, 23.444], [8.92, 0.28, 15.641], [3.937, 1.106, 17.655], [6.872, 7.114, 16.634], [5.93, 2.837, 23.507], [3.087, 8.105, 21.488], [0.323, -1.074, 18.226], [1.99, 5.191, 17.988], [3.122, 2.843, 23.455], [4.5, 6.339, 21.978], [7.082, 4.588, 23.077], [9.782, 3.409, 19.542], [0.685, 6.344, 23.497], [8.338, 1.092, 21.496], [4.494, -0.659, 21.977], [5.461, 2.477, 17.841], [2.191, -0.434, 13.856], [6.926, 6.303, 19.319], [9.744, -0.656, 21.98], [4.266, -0.498, 19.937], [5.388, 6.512, 17.871], [3.204, 8.382, 19.362], [5.935, 6.339, 23.503], [3.246, 4.454, 19.329], [7.6, -1.114, 16.462], [7.083, 8.093, 23.074], [2.922, 1.158, 19.376], [9.467, -0.86, 19.874], [1.695, 7.972, 18.008], [1.832, 4.591, 23.074], [5.61, 8.091, 21.688], [1.831, 1.092, 23.082], [8.37, 2.843, 23.451], [4.178, 1.527, 13.855], [0.678, -0.659, 23.506], [9.484, 0.811, 18.06], [4.923, 4.483, 18.178], [8.81, 4.929, 17.61], [7.221, -1.126, 18.609], [8.369, -0.659, 23.452], [9.512, 6.277, 19.915], [4.322, 2.68, 19.838], [8.111, 4.527, 19.427], [5.927, -0.659, 23.503], [8.33, 4.941, 14.804], [3.12, -0.656, 23.451], [0.682, 2.845, 23.509], [9.747, 6.344, 21.975], [7.881, 0.743, 19.16], [8.951, 6.397, 16.088], [9.746, 2.841, 21.983], [1.738, -0.466, 19.488], [8.337, 4.594, 21.491], [8.374, 6.345, 23.444], [3.09, 4.589, 21.491], [1.831, 8.096, 23.072], [3.087, 1.096, 21.496], [4.494, 2.838, 21.982], [0.284, 5.667, 16.171], [5.611, 4.587, 21.692], [0.273, 4.038, 17.794], [3.984, 6.401, 19.771], [5.134, 2.738, 15.948], [4.518, 8.254, 17.951], [6.015, -1.072, 15.338], [-0.043, 2.614, 16.441], [4.538, 0.473, 15.602], [7.202, 4.595, 14.325], [1.281, 8.288, 14.872], [0.868, 0.1, 16.663], [3.277, 0.593, 12.235], [6.995, 7.961, 12.124], [6.22, 5.451, 14.267], [5.272, 7.345, 14.724], [2.259, 9.049, 14.6], [6.756, 0.933, 17.425], [9.174, 6.893, 12.626], [6.937, 3.431, 13.925], [9.246, 8.989, 13.231], [1.864, 2.857, 18.932], [3.441, 8.769, 15.153], [2.146, 6.729, 16.312], [3.607, 5.641, 13.726], [4.729, 3.584, 13.994]]}, "notes_on_the_results": {"known_limit": "Where our DFT code holds a lanthanide's 4f shell in the core, it uses pslibrary's PAW files with an added f projector. That projector was set by agreement with VASP, so a repeat in VASP isn't wholly independent. "}, "run_times": ["melt and quench of 2 cells with the learned potential PET-MAD, 64 runs (165 atoms): 2,733 to 6,020 s each on 4 vCPUs (AMD EPYC).", "r²SCAN relaxation in our DFT code, 126 runs (165 atoms): 150 to 1,183 s each on 16 vCPUs (AMD EPYC, Intel Xeon).", "HSE06 single point in our DFT code, 4 runs (165 atoms): 540 to 1,807 s each on 16 vCPUs (AMD EPYC, Intel Xeon)."]}